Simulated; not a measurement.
{"formula": "C20H34N2NiO10", "space_group": "P-1", "property": "Bader charges", "method": {"name": "r²SCAN+rVV10, with Bader's analysis of the density", "program": "our DFT code", "known_error": "In our tests on over 100 crystals, our DFT code's and VASP's mean charges of an element differed by 0.01 e in the median, and by about 0.3 e at most, in perchlorates, where our DFT code's match a calculation with all the electrons."}, "notes": ["Sites are numbered by element in the order of the structure's list, and are given only where an element's atoms differ by 0.05 e or more.", "A Bader charge is not an oxidation state: in a salt it's usually smaller, and in an alloy it also counts how the atoms share the space.", "Our own script averages the atoms' charges, and gives any maximum of the density on a bond between two like atoms of a non-metal or metalloid to those atoms.", "The remaining notes are on the crystal's structure and ground state.", "Without a U, the gap in r²SCAN+rVV10 of a compound with moments on an open d shell can be several times too narrow.", "r²SCAN+rVV10 can choose the wrong magnetic order, or give one to a crystal that really has none."], "caution": "The crystal's structure or ground state is in some doubt; see the notes after the results.", "structure": {"cell": {"a": 7.779, "b": 8.413, "c": 9.12, "alpha": 89.79, "beta": 73.07, "gamma": 66.79}, "sites": [["N", "2i", 0.1279, 0.8441, 0.1511], ["H", "2i", 0, 0.757, 0.3581], ["H", "2i", 0.0515, 0.6049, 0.9801], ["H", "2i", 0.0905, 0.3186, 0.2545], ["H", "2i", 0.1085, 0.0169, 0.656], ["H", "2i", 0.1594, 0.3054, 0.815], ["H", "2i", 0.153, 0.0638, 0.2291], ["H", "2i", 0.1567, 0.8837, 0.4461], ["H", "2i", 0.261, 0.5118, 0.5974], ["H", "2i", 0.2613, 0.7551, 0.7609], ["H", "2i", 0.2638, 0.5671, 0.1455], ["H", "2i", 0.3016, 0.5105, 0.8614], ["H", "2i", 0.3371, 0.1277, 0.6786], ["H", "2i", 0.3586, 0.9598, 0.8582], ["H", "2i", 0.3519, 0.9507, 0.3862], ["H", "2i", 0.376, 0.9008, 0.1124], ["H", "2i", 0.4018, 0.6624, 0.0158], ["H", "2i", 0.4525, 0.6624, 0.4231], ["Ni", "1a", 0, 0, 0], ["C", "2i", 0.0443, 0.1469, 0.7201], ["C", "2i", 0.0498, 0.3976, 0.3627], ["C", "2i", 0.1471, 0.5058, 0.5549], ["C", "2i", 0.1853, 0.6272, 0.9367], ["C", "2i", 0.1987, 0.4015, 0.4171], ["C", "2i", 0.2001, 0.1695, 0.7753], ["C", "2i", 0.2414, 0.9237, 0.2066], ["C", "2i", 0.2545, 0.6665, 0.0666], ["C", "2i", 0.291, 0.8645, 0.3514], ["C", "2i", 0.4102, 0.2911, 0.3276], ["O", "2i", 0.1393, 0.7713, 0.849], ["O", "2i", 0.2315, 0.0689, 0.8992], ["O", "2i", 0.4262, 0.6877, 0.3253], ["O", "2i", 0.4431, 0.2012, 0.2045], ["O", "2i", 0.4562, 0.7072, 0.6197]], "relaxed_in": "r²SCAN+rVV10", "starting_structure": "a measured one from the Crystallography Open Database"}, "values": {"mean_charges_e": {"N": -1.08, "H": 0.15, "Ni": 1.26, "C": 0.4, "O": -1.22}, "charges_of_unlike_sites_e": {"H1": 0.04, "H2": 0.01, "H3": 0.09, "H4": 0.03, "H5": 0.03, "H6": 0.05, "H7": -0.01, "H8": 0.08, "H9": 0.64, "H10": 0.04, "H11": 0.08, "H12": 0.04, "H13": 0.65, "H14": 0.0, "H15": 0.06, "H16": 0.05, "H17": 0.61, "C1": 0.31, "C2": -0.05, "C3": -0.04, "C4": 0.47, "C5": -0.04, "C6": 0.5, "C7": 0.32, "C8": 0.3, "C9": 0.54, "C10": 1.71, "O1": -1.19, "O2": -1.19, "O3": -1.18, "O4": -1.26, "O5": -1.27}, "mean_basin_volumes_Å3": {"N": 8.4, "H": 5.2, "Ni": 8.9, "C": 8.0, "O": 15.1}}, "ground_state": {"method": "r²SCAN+rVV10", "program": "our DFT code", "energy_above_hull_meV_per_atom": 156, "magnetic_order": "ferromagnetic", "kind_of_order_is_decided_in_this_method": false}, "notes_on_the_results": {"notes": ["The remaining notes are on the crystal's structure and ground state.", "The magnetic order is undecided, since the lowest states are too close to rank with confidence. The spins lie 7.8 Å or more apart and hardly couple, so they would be paramagnetic at all but the lowest temperatures."]}, "run_times": {"this_property": ["Our DFT code, r²SCAN+rVV10 single point with Bader charges (67 atoms, 80 k-points, spin-polarised): 74 s on 16 vCPUs (AMD EPYC)."]}}